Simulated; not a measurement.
{"formula": "C11H21AuCl4N2", "space_group": "Cmc2_1", "property": "relaxed structure and formation energy", "method": {"name": "r²SCAN+rVV10", "program": "dft", "known_error": "On molecular and organic crystals with hydrogen in our tests, none with a Hubbard U, it put 14 formation energies 0.1 eV per atom below their measured enthalpies, and made volumes 5% too small, on average. Its competing phases and elements may have used any of our builds. Put on one zero, their energies agreed within 0.13 meV per atom in nine of ten, but about one magnetic run in fifty ended in another state."}, "notes": ["The values with spin–orbit coupling rest on a further run, with no atom moved. All the others leave it out.", "The hull is built from a list of measured and predicted phases of these elements, in the same method. Most of those were relaxed by a learned potential and then loosely by DFT, which in a few left the potential's cell as it was.", "In our tests the cohesive energies of 22 transition metals missed by 0.4 eV per atom on average, and a compound carries its elements' errors in proportion.", "The formation energy leaves out zero-point energy, which matters with so much hydrogen.", "The cohesive energy is relative to free atoms, and not to free molecules.", "An organic compound can lie far above the hull and still keep, since its bonds change only over high barriers.", "The groups are judged by their atoms' distances, and leave out bonds to metals.", "A label such as N1 counts that element's sites, in the structure's order.", "The formation energy is relative to N₂ molecules, H₂ molecules, fcc Au, graphite and Cl₂ molecules.", "Our list of phases has no other structure of this formula, so none was compared."], "caution": "Some of these results are doubtful; see the notes after them.", "values": {"formation_energy_eV_per_atom": -0.242, "energy_above_hull_meV_per_atom": 132, "cohesive_energy_eV_per_atom": 4.15, "band_gap_eV": 1.57, "gap_is_direct": true, "least_direct_gap_eV": 1.57, "density_g_per_cm3": 2.11, "volume_Å3_per_atom": 10.51, "magnetic_order": "none", "formation_energy_with_spin_orbit_eV_per_atom": -0.243, "band_gap_with_spin_orbit_eV": 1.61, "least_direct_gap_with_spin_orbit_eV": 1.61, "covalent_groups_of_non_metals_per_formula_unit": {"C11H21N2": 1}, "dimensions_of_bonding": 0, "is_polar": true, "nearest_neighbours_Å": {"H–C": 1.07, "N–C": 1.33, "Au–Cl": 2.3}, "neighbours": {"N1 and N2": "3 C at 1.33 to 1.49 Å", "H1, H2, H3, H4, H5, H6, H7, H8, H9, H10, H11, H12 and H13": "1 C at 1.07 to 1.09 Å", "Au": "4 Cl at 2.30 Å [AuCl₄ square]", "C1 and C6": "1 N at 1.49 Å and 3 C at 1.52 to 1.53 Å", "C2, C7, C8 and C9": "3 H at 1.09 Å and 1 C at 1.52 to 1.53 Å", "C3 and C4": "1 H at 1.07 to 1.08 Å, 1 C at 1.36 Å and 1 N at 1.37 Å (C–C–N 107 to 108°)", "C5": "1 H at 1.08 Å and 2 N at 1.33 and 1.34 Å (N–C–N 109°)", "Cl1 and Cl2": "1 Au at 2.30 Å"}, "lowest_mixture_of_other_formulas": [{"formula": "CH4", "space_group": "I-43m", "share_of_atoms": 0.353, "formation_energy_eV_per_atom": -0.258, "structure_is_from": "the Materials Project"}, {"formula": "C", "share_of_atoms": 0.211}, {"formula": "NH4(HCl)3Cl", "space_group": "R3c", "share_of_atoms": 0.205, "formation_energy_eV_per_atom": -0.674, "structure_is_by_analogy": true}, {"formula": "NH4Cl", "space_group": "P-43m", "share_of_atoms": 0.205, "formation_energy_eV_per_atom": -0.706, "structure_is_from": "the Materials Project"}, {"formula": "Au", "share_of_atoms": 0.026}], "energy_above_that_mixture_meV_per_atom": 132}, "structure": {"cell": {"a": 9.762, "b": 14.591, "c": 11.505}, "sites": [["N", "4a", 0, 0.1459, -0.0005], ["N", "4a", 0, 0.2781, 0.0858], ["H", "4a", 0, 0.0653, 0.7236], ["H", "4a", 0, 0.0619, 0.1526], ["H", "4a", 0, 0.229, 0.2624], ["H", "4a", 0, 0.2705, 0.8995], ["H", "4a", 0, 0.5035, 0.0127], ["H", "8b", 0.0913, 0.1603, 0.778], ["H", "8b", 0.0909, 0.4147, 0.9421], ["H", "8b", 0.1298, 0.3643, 0.2614], ["H", "8b", 0.13, 0.0192, 0.5102], ["H", "8b", 0.1341, 0.038, 0.3593], ["H", "8b", 0.1328, 0.4742, 0.1957], ["H", "8b", 0.2206, 0.0582, 0.9194], ["H", "8b", 0.22, 0.3807, 0.1294], ["Au", "4a", 0, 0.2942, 0.5811], ["C", "4a", 0, 0.0726, 0.9092], ["C", "4a", 0, 0.1182, 0.7905], ["C", "4a", 0, 0.1299, 0.1171], ["C", "4a", 0, 0.2125, 0.1712], ["C", "4a", 0, 0.2365, 0.9824], ["C", "4a", 0, 0.3789, 0.1089], ["C", "4a", 0, 0.4302, 0.9938], ["C", "8b", 0.1291, 0.4007, 0.1785], ["C", "8b", 0.1294, 0.0152, 0.9259], ["Cl", "8b", 0.1664, 0.3398, 0.7099], ["Cl", "8b", 0.1665, 0.2467, 0.453]], "relaxed_in": "r²SCAN+rVV10", "before_relaxation": {"source": "a measured one from the Crystallography Open Database", "space_group": "Cmc2_1", "cell": {"a": 9.977, "b": 14.713, "c": 11.674}, "sites": [["N", "4a", 0, 0.1466, 0], ["N", "4a", 0, 0.2783, 0.0872], ["H", "4a", 0, 0.0665, 0.7388], ["H", "4a", 0, 0.0761, 0.1543], ["H", "4a", 0, 0.2229, 0.2468], ["H", "4a", 0, 0.2654, 0.9117], ["H", "4a", 0, 0.4932, 0.0035], ["H", "8b", 0.079, 0.1506, 0.7872], ["H", "8b", 0.079, 0.412, 0.9471], ["H", "8b", 0.1166, 0.3778, 0.2473], ["H", "8b", 0.1274, 0.0086, 0.5044], ["H", "8b", 0.1291, 0.0323, 0.3731], ["H", "8b", 0.1367, 0.4663, 0.1738], ["H", "8b", 0.2032, 0.0552, 0.9178], ["H", "8b", 0.2034, 0.374, 0.1336], ["Au", "4a", 0, 0.2951, 0.5787], ["C", "4a", 0, 0.0717, 0.9115], ["C", "4a", 0, 0.1135, 0.796], ["C", "4a", 0, 0.1323, 0.1178], ["C", "4a", 0, 0.2129, 0.168], ["C", "4a", 0, 0.2366, 0.9829], ["C", "4a", 0, 0.3786, 0.1047], ["C", "4a", 0, 0.4287, 0.9901], ["C", "8b", 0.1262, 0.4011, 0.1711], ["C", "8b", 0.1268, 0.0162, 0.9283], ["Cl", "8b", 0.1615, 0.3372, 0.7067], ["Cl", "8b", 0.1615, 0.2512, 0.4526]]}}, "measured": ["Measured at 150 K: a = 9.977 Å, b = 14.713 Å and c = 11.674 Å (Serpell et al., Dalton transactions, 2013; COD 7020779). The relaxed volume is 4.4% smaller. In the measured cell, the relaxed fractional coordinates put every atom but H within 0.11 Å of its measured place, and every H within 0.29 Å. A measured place of H is often rough, above all where it was found with X-rays, which hardly see H and put it too near the atom that it is bonded to."], "notes_on_the_results": {"notes": ["DFT reaches this structure both by itself and after a learned potential has taken the relaxation's first steps. No distortion of lower symmetry was looked for, except any that an order of spins or orbitals brings, so the crystal may be unstable against one.", "The strongest bonds, judged by their lengths, form separate C₁₁H₂₁N₂ and AuCl₄ groups, and the shortest contact between those is H–H at 2.03 Å. That joins two of one kind of part, and not parts of different kinds. Between atoms other than H it is C–Cl at 3.28 Å.", "No moments survive from a start with parallel spins.", "The band gap is direct, at Γ.", "In our tests on crystals of molecules, so narrow a gap in r²SCAN+rVV10 was typically 25 to 40% narrower than HSE06's."]}, "run_times": {"relaxation_and_ground_state": ["The learned potential PET-MAD, first guess at the structure, which DFT may not use (78 atoms): 36 s on 4 vCPUs (AMD EPYC).", "r²SCAN+rVV10 single point, 3 runs (78 atoms): from 17 s to 38 s (both of those: 16 k-points, spin-polarised) on 16 vCPUs, summing to 72 s.", "r²SCAN+rVV10 relaxation, 3 runs (78 atoms): from 16 s (8 k-points, 8 steps) to 57 s (16 k-points, 9 steps) on 16 vCPUs, summing to 1.7 min.", "r²SCAN+rVV10 single point with band energies, 2 runs (78 atoms, 16 k-points): 41 s (bands at 17 k-points) and 57 s (bands at 36 k-points) on 16 vCPUs (Intel Xeon).", "r²SCAN+rVV10+SOC single point with band energies (78 atoms, 8 k-points, bands at 8 k-points): 68 s on 16 vCPUs (Intel Xeon).", "Together these used 93 vCPU-minutes."]}}